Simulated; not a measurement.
{"series": "β-Hydride elimination from NHMe in Zn(NHMe)Z, in the gas", "what_changes": "the ligand Z, which stays", "about": "These values are gathered from the members' own records, and the series may have further members that aren't given here. A pair of members is compared in the methods that have both. The methods disagree on it if two put it in opposite orders, each by more than any stated margin, and it's otherwise too close to tell if one is within that margin. Signs are counted likewise. A percentage is null where the mean size is within the margin. Agreement between methods doesn't show that they're right.", "quantities": [{"quantity": "the reaction's enthalpy at 298 K, in kJ/mol", "methods_and_checks": ["Single points, in Gaussian bases, on PBE0-D3(BJ) structures, with shared vibrational and spin–orbit terms. CCSD(T) is in a triple-zeta basis, with MP2's correction to quadruple zeta. A member may never have been made. The check that follows covers only the members that are marked as within it. On 16 measured enthalpies of reductive elimination (of H2, CH4, SiH4 or a halogen, mostly from groups 13 and 14), ωB97M-V is off by a mean of 11 kJ/mol (3.7%), and passes the marks that were set beforehand."], "members": [{"member": "ZnMe(NHMe) (Z = Me)", "ωB97M-V": 114.4, "PBE0-D3(BJ)": 128.6, "r²SCAN-D4": 124.0, "ωB97M(2)": 120.1, "CCSD(T)": 120.3}, {"member": "ZnCl(NHMe) (Z = Cl)", "ωB97M-V": 99.9, "PBE0-D3(BJ)": 114.8, "r²SCAN-D4": 108.6, "ωB97M(2)": 106.0, "CCSD(T)": 107.3}, {"member": "Zn(NHMe)2 (Z = NHMe, methylamido)", "ωB97M-V": 105.4, "PBE0-D3(BJ)": 119.8, "r²SCAN-D4": 114.0, "ωB97M(2)": 110.7, "CCSD(T)": 111.9}], "agreement": {"margin": 4.0, "all methods": {"on_each_member's_sign": {"agree": 3, "disagree": 0}, "on_each_pair's_order": {"agree": 3, "disagree": 0}}, "PBE0-D3(BJ) against ωB97M-V": {"on_each_member's_sign": {"agree": 3, "disagree": 0}, "on_each_pair's_order": {"agree": 3, "disagree": 0}, "mean_difference": 14.5, "mean_absolute_difference_as_percent_of_the_mean_size": 13.6, "mean_absolute_difference_in_changes_between_members_as_percent_of_their_mean_size": 4.8}, "r²SCAN-D4 against ωB97M-V": {"on_each_member's_sign": {"agree": 3, "disagree": 0}, "on_each_pair's_order": {"agree": 3, "disagree": 0}, "mean_difference": 8.97, "mean_absolute_difference_as_percent_of_the_mean_size": 8.4, "mean_absolute_difference_in_changes_between_members_as_percent_of_their_mean_size": 6.9}, "ωB97M(2) against ωB97M-V": {"on_each_member's_sign": {"agree": 3, "disagree": 0}, "on_each_pair's_order": {"agree": 3, "disagree": 0}, "mean_difference": 5.7, "mean_absolute_difference_as_percent_of_the_mean_size": 5.3, "mean_absolute_difference_in_changes_between_members_as_percent_of_their_mean_size": 5.5}, "CCSD(T) against ωB97M-V": {"on_each_member's_sign": {"agree": 3, "disagree": 0}, "on_each_pair's_order": {"agree": 3, "disagree": 0}, "mean_difference": 6.6, "mean_absolute_difference_as_percent_of_the_mean_size": 6.2, "mean_absolute_difference_in_changes_between_members_as_percent_of_their_mean_size": 10.3}}}, {"quantity": "the saddle point's enthalpy over the separate reactants at 298 K, in kJ/mol", "methods_and_checks": ["Single points, in Gaussian bases, on PBE0-D3(BJ) structures, with shared vibrational and spin–orbit terms. CCSD(T) is in a triple-zeta basis, with MP2's correction to quadruple zeta. A member may never have been made. The check that follows covers only the members that are marked as within it. A check on 9 measured activation energies (of β-hydride elimination from alkyls of B, Al and Ga, and of the decay of SiH4, Si2H6 and GeH4) missed its marks, as only 5 gave a saddle in PBE0. With ωB97M-V added for such saddles, 9 of the same cases give one, and ωB97M-V is off by a mean of 10 kJ/mol (6.3%), and most on Si2H6, whose saddle lies under its products. Its changes between like molecules are 83% off, and too few are clear for a verdict."], "members": [{"member": "ZnMe(NHMe) (Z = Me)", "ωB97M-V": 177.8, "PBE0-D3(BJ)": 173.7, "r²SCAN-D4": 160.8, "ωB97M(2)": 180.4, "CCSD(T)": 175.1}, {"member": "ZnCl(NHMe) (Z = Cl)", "ωB97M-V": 183.9, "PBE0-D3(BJ)": 181.2, "r²SCAN-D4": 170.6, "ωB97M(2)": 186.9, "CCSD(T)": 179.6}, {"member": "Zn(NHMe)2 (Z = NHMe, methylamido)", "ωB97M-V": 179.3, "PBE0-D3(BJ)": 175.6, "r²SCAN-D4": 163.0, "ωB97M(2)": 181.5, "CCSD(T)": 175.9}], "agreement": {"margin": 4.0, "all methods": {"on_each_member's_sign": {"agree": 3, "disagree": 0}, "on_each_pair's_order": {"agree": 1, "disagree": 0, "too_close_to_tell": 2}}, "PBE0-D3(BJ) against ωB97M-V": {"on_each_member's_sign": {"agree": 3, "disagree": 0}, "on_each_pair's_order": {"agree": 2, "disagree": 0, "too_close_to_tell": 1}, "mean_difference": -3.5, "mean_absolute_difference_as_percent_of_the_mean_size": 1.9, "mean_absolute_difference_in_changes_between_members_as_percent_of_their_mean_size": 23.0}, "r²SCAN-D4 against ωB97M-V": {"on_each_member's_sign": {"agree": 3, "disagree": 0}, "on_each_pair's_order": {"agree": 2, "disagree": 0, "too_close_to_tell": 1}, "mean_difference": -15.5, "mean_absolute_difference_as_percent_of_the_mean_size": 8.6, "mean_absolute_difference_in_changes_between_members_as_percent_of_their_mean_size": 60.7}, "ωB97M(2) against ωB97M-V": {"on_each_member's_sign": {"agree": 3, "disagree": 0}, "on_each_pair's_order": {"agree": 2, "disagree": 0, "too_close_to_tell": 1}, "mean_difference": 2.6, "mean_absolute_difference_as_percent_of_the_mean_size": 1.4, "mean_absolute_difference_in_changes_between_members_as_percent_of_their_mean_size": 13.1}, "CCSD(T) against ωB97M-V": {"on_each_member's_sign": {"agree": 3, "disagree": 0}, "on_each_pair's_order": {"agree": 1, "disagree": 0, "too_close_to_tell": 2}, "mean_difference": -3.47, "mean_absolute_difference_as_percent_of_the_mean_size": 1.9, "mean_absolute_difference_in_changes_between_members_as_percent_of_their_mean_size": 26.2}}}]}